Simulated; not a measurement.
{"formula": "Rb2AcF6", "space_group": "Immm", "property": "magnetic ground state among collinear orders", "method": {"name": "r²SCAN", "program": "dft", "known_error": "On oxides and halides that come out as metals without a U in our tests, it told rightly whether a magnet has a net moment or is an antiferromagnet in 25 of 44, and gave moments to 32 of 38 that have no magnetic order."}, "notes": ["The moments are spins alone, and a site's is that within a sphere whose radius is about 0.4 of its atom's shortest bond.", "A label such as F1 counts that element's sites, in the structure's order.", "The values with spin–orbit coupling rest on a further run, with no atom moved and the spins started along c. All the others leave it out.", "The ground state's two gaps alone don't show whether spin–orbit coupling has inverted the bands.", "r²SCAN can give a metal moments that are too large, or that the real one lacks, and can choose the wrong order."], "caution": "Some of these results are doubtful; see the notes after them.", "values": {"magnetic_order": "ferromagnetic", "kind_of_order_is_decided_in_this_method": false, "net_moment_μB_per_formula_unit": 1.0, "magnetisation_T": 0.063, "site_moments_μB": {"Ac": 0.06, "F1": 0.07, "F2": 0.2}, "spin_polarisation_at_fermi_level_percent": -100, "whole_band_gap_of_the_insulating_spin_eV": 7.57, "with_spin_orbit": {"sizes_of_spin_moments_μB": {"F": {"from": 0.06, "to": 0.18}}, "net_spin_moment_μB_per_formula_unit": 0.65}, "without_it_on_the_same_k_points": {"sizes_of_spin_moments_μB": {"F": {"from": 0.07, "to": 0.2}}, "net_spin_moment_μB_per_formula_unit": 1.0}, "list_of_orders": [{"order": "parallel spins", "energy_meV_per_magnetic_atom": 0}, {"order": "spins opposed in none of the F2–F2 pairs at 2.85 Å, all at 3.53 Å and none at 3.56 Å", "energy_meV_per_magnetic_atom": 1.6}, {"order": "spins opposed in none of the F2–F2 pairs at 2.85 Å, half at 3.53 Å and none at 3.56 Å", "energy_meV_per_magnetic_atom": 3.7}, {"order": "spins opposed in none of the F2–F2 pairs at 2.85 Å, half at 3.53 Å and all at 3.56 Å", "energy_meV_per_magnetic_atom": 3.8}, {"order": "spins opposed in all of the F2–F2 pairs at 2.85 Å, half at 3.53 Å and none at 3.56 Å", "energy_meV_per_magnetic_atom": 16.9}]}, "structure": {"cell": {"a": 4.38, "b": 6.413, "c": 13.215}, "sites": [["Rb", "4i", 0, 0, 0.3349], ["Ac", "2a", 0, 0, 0], ["F", "4h", 0, 0.2941, 0.5], ["F", "8l", 0, 0.2225, 0.1463]], "relaxed_in": "r²SCAN", "starting_structure": "a calculated one from the Alexandria database"}, "ground_state": {"method": "r²SCAN", "program": "dft", "energy_above_hull_meV_per_atom": 101}, "notes_on_the_results": {"notes": ["By their coarse meshes of k-points, the list's energies can be several meV off.", "The polarisation is averaged over about 0.1 eV, and is negative since it favours the minority spin.", "Another structure of this formula, one built by analogy with a form of Rb₂TbF₆, in space group C2/c, lies 40 meV per atom below the crystal.", "The magnetic order is undecided, since the lowest states are too close to rank with confidence. One of them has opposed spins and no net moment, and the values are for another.", "This is the lowest state found from 18 collinear starts. The list's distances and energies, per magnetic atom, are from rougher runs with fewer k-points, on the structure relaxed from parallel spins. With the full k-points, and relaxed only where that promised a gain, the best other state lies 1.6 meV per magnetic atom higher. The list leaves out further states, from +17.3 up. The atoms that count as magnetic here are 2/3 of the F.", "It is a half-metal, with its gap in the majority spin. The crystal's carriers and moments are those of holes in its anions' p bands. A functional without exact exchange spreads such holes too far, and so can a hybrid on the same symmetric structure. A real crystal would probably trap them, on single anions or in bonds between two, and not be a magnetic metal."]}}